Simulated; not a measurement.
{"formula": "Na2SrCeCl8", "space_group": "P2/m", "property": "orbital make-up of the electronic states", "method": {"name": "r²SCAN+rVV10, with Löwdin's projections of the states", "program": "our DFT code", "known_error": "In our tests on 61 crystals, our DFT code and VASP agreed within 0.05 eV on a centre and 1 point on a share nine times in ten, but another choice of orbitals often changes a share by 10 to 60% of itself, and typically moves a centre by 0.1 eV, or by 0.3 for an early metal's d and 0.7 for a metal's p."}, "notes": ["Our DFT code projects the states on free atoms' orbitals, made orthogonal by Löwdin's method, and our own script averages over energy, so counts and shares are approximate.", "A shell's centre is the mean energy of the middle 80% of its filled states, over all its element's atoms, and its marks are the means around their 10% and 90% points. Its count includes its share of the bonds, so a formally empty shell has one too.", "Energies are from the valence-band top, and states are counted down to −12 eV, or −17 for Ce 5d and Cl 3p. A shell may have gaps between its marks, so its centre is a mean and needn't be a level. Weight in a distant band can pull a mark far out, and the centre too.", "The shares of the highest filled and the lowest empty state are means over any states that are degenerate with them. Those within 0.3 eV can differ, since a flatter band nearby can outweigh that state.", "The rest of the states lies in shells that aren't named, such as most elements' outer s, or in no orbital, as between the atoms. Most metals' empty p shells aren't projected on, so their neighbours' counts and shares take in part of that weight.", "The empty d shell of Sr is projected on for the shares, and not for the counts.", "The d shells of Sr and Ce are wide enough to take in part of the neighbours' states, so their weight in the filled states can be too high.", "These states are calculated without spin–orbit coupling, which would split Ce 4f."], "caution": "The crystal's structure or ground state is in some doubt; see the notes after the results.", "values": {"filled_shells": {"Ce 5d": {"electrons_per_atom": 2.0, "centre_eV": null, "lower_mark_eV": null, "upper_mark_eV": -2.1}, "Ce 4f": {"electrons_per_atom": 1.0, "centre_eV": -1.72, "lower_mark_eV": -2.2, "upper_mark_eV": -1.1}, "Cl 3p": {"electrons_per_atom": 5.5, "centre_eV": -1.7, "lower_mark_eV": -2.9, "upper_mark_eV": -0.5}}, "shares_within_0.3_eV_of_the_valence_band_top_percent": {"Cl 3p": 97, "Sr 4d": 1, "the rest": 1}, "shares_within_0.3_eV_of_the_conduction_band_bottom_percent": {"Ce 4f": 96, "Cl 3p": 3}, "shares_of_the_highest_filled_state_percent": {"Cl 3p": 99, "the rest": 1}, "shares_of_the_lowest_empty_state_percent": {"Ce 4f": 100}}, "structure": {"cell": {"a": 6.252, "b": 8.554, "c": 6.438, "beta": 91.27}, "sites": [["Na", "2i", 0, 0.2383, 0], ["Sr", "1g", 0.5, 0, 0.5], ["Ce", "1h", 0.5, 0.5, 0.5], ["Cl", "2m", 0.233, 0, 0.1526], ["Cl", "2n", 0.247, 0.5, 0.1708], ["Cl", "4o", 0.2637, 0.2744, 0.6553]], "relaxed_in": "r²SCAN+rVV10", "starting_structure": "a calculated one from the Alexandria database"}, "ground_state": {"method": "r²SCAN+rVV10", "program": "our DFT code", "energy_above_hull_meV_per_atom": 61, "magnetic_order": "none"}, "notes_on_the_results": {"notes": ["Part of Ce 5d lies far down, among the s bands, which pull its lower mark down to −14.3 eV, and can pull its centre too, which comes out at −4.45 eV, so neither is given as a value.", "The remaining notes are on the crystal's structure and ground state.", "At its size, the gap in r²SCAN+rVV10 is typically 20 to 40% too narrow, by our tests, and can be under half the real one."]}, "run_times": {"this_property": ["Our DFT code, r²SCAN+rVV10 single point with density of states, 2 runs (12 atoms, 100 k-points, 567-point k-mesh for the density of states): 19 to 86 s each on 16 vCPUs.", "Of these, the runs added for the analysis of the shells (methods run: r²SCAN+rVV10) used 5.1 vCPU-minutes.", "Of these, the runs added for the analysis of the band edges (methods run: r²SCAN+rVV10) used 23 vCPU-minutes.", "A calculation may also rest on runs that weren't added for it."]}}